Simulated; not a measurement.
{"formula": "NdTiO3", "space_group": "Pnma", "property": "infrared spectrum", "method": {"name": "r²SCAN+U (U = 1.4 eV on Ti), from the harmonic vibrations at Γ and the Born charges, with those charges from Berry phases, and with the electronic permittivity in HSE06", "program": "our DFT code", "known_error": "In our tests of r²SCAN on 200 measured infrared and Raman lines of 41 crystals, half of the frequencies were within 1.6% and nine in ten within 7%, soft ones worst, but no intensity was compared with a measurement; none of those tests used our PAW files with 4f in the core or was on a magnet."}, "notes": ["In our tests HSE06's electronic permittivity was 5% below the measured one in MnO, and 7 to 25% below PBEsol+U's in four oxides.", "By symmetry, the optical modes are 7Ag + 5B1g + 7B2g + 5B3g, seen in Raman spectra alone; 9B1u + 7B2u + 9B3u, seen in infrared spectra alone; and 8Au, seen in neither.", "Only a few kinds of bond are examined in naming a mode's motion, so it may also stretch others.", "The lines are at their harmonic, transverse frequencies. Stability away from Γ wasn't calculated. Intensities are areas, averaged over directions and for a mole of the formula as it's written. A relative one has the largest as 100, and is null where symmetry forbids the line. Brackets give the direction of the field that is absorbed. Only the main shares of the kinetic energy are given.", "The remaining notes are on the crystal's structure and ground state.", "Nd is calculated as trivalent, with its 4f electrons held in the core, so their moment and levels are left out. Its PAW file is pslibrary's, regenerated with an added f projector that was set by agreement with VASP.", "r²SCAN+U can choose the wrong magnetic order, or give one to a crystal that really has none.", "A U can give moments to a compound with one d electron that really has none, as it does the metal SrVO₃, and VO₂, whose ions really pair."], "caution": "The crystal's structure or ground state is in some doubt; see the notes after the results.", "values": {"infrared_active_lines": 25, "strongest_line_cm-1": 350, "its_intensity_km_per_mol": 884, "total_intensity_km_per_mol": 5180, "highest_polar_longitudinal_frequency_cm-1": 681, "lines": [{"frequency_cm-1": 96, "symmetry": "Au", "relative_intensity": null, "raman_active": false, "kinetic_energy": "Nd 93%"}, {"frequency_cm-1": 108, "symmetry": "Ag", "relative_intensity": null, "raman_active": true, "kinetic_energy": "Nd 95%"}, {"frequency_cm-1": 108, "symmetry": "B2g", "relative_intensity": null, "raman_active": true, "kinetic_energy": "Nd 96%"}, {"frequency_cm-1": 115, "symmetry": "B3u (∥ a)", "relative_intensity": 0, "raman_active": false, "kinetic_energy": "Nd 84%"}, {"frequency_cm-1": 123, "symmetry": "B1u (∥ c)", "relative_intensity": 0, "raman_active": false, "kinetic_energy": "Nd 85%"}, {"frequency_cm-1": 124, "symmetry": "B3g", "relative_intensity": null, "raman_active": true, "kinetic_energy": "Nd 86%"}, {"frequency_cm-1": 136, "symmetry": "Ag", "relative_intensity": null, "raman_active": true, "kinetic_energy": "Nd 94%"}, {"frequency_cm-1": 136, "symmetry": "B1g", "relative_intensity": null, "raman_active": true, "kinetic_energy": "Nd 92%"}, {"frequency_cm-1": 161, "symmetry": "B2g", "relative_intensity": null, "raman_active": true, "kinetic_energy": "Nd 99%"}, {"frequency_cm-1": 176, "symmetry": "B2u (∥ b)", "relative_intensity": 29, "raman_active": false, "kinetic_energy": "O 39%, Nd 36%, Ti 26%"}, {"frequency_cm-1": 182, "symmetry": "Au", "relative_intensity": null, "raman_active": false, "kinetic_energy": "Ti 52%, O 44%"}, {"frequency_cm-1": 185, "symmetry": "B1u (∥ c)", "relative_intensity": 27, "raman_active": false, "kinetic_energy": "Nd 37%, O 34%, Ti 30%"}, {"frequency_cm-1": 196, "symmetry": "B3g", "relative_intensity": null, "raman_active": true, "kinetic_energy": "O 89%", "motion": "stretches Ti–O"}, {"frequency_cm-1": 196, "symmetry": "B2u (∥ b)", "relative_intensity": 0, "raman_active": false, "kinetic_energy": "Ti 71%, O 27%"}, {"frequency_cm-1": 203, "symmetry": "B3u (∥ a)", "relative_intensity": 21, "raman_active": false, "kinetic_energy": "Nd 39%, Ti 36%, O 25%"}, {"frequency_cm-1": 230, "symmetry": "Au", "relative_intensity": null, "raman_active": false, "kinetic_energy": "Ti 90%"}, {"frequency_cm-1": 240, "symmetry": "B1g", "relative_intensity": null, "raman_active": true, "kinetic_energy": "O 97%"}, {"frequency_cm-1": 246, "symmetry": "Ag", "relative_intensity": null, "raman_active": true, "kinetic_energy": "O 93%"}, {"frequency_cm-1": 264, "symmetry": "B2g", "relative_intensity": null, "raman_active": true, "kinetic_energy": "O 99%"}, {"frequency_cm-1": 265, "symmetry": "B3u (∥ a)", "relative_intensity": 3, "raman_active": false, "kinetic_energy": "O 57%, Ti 43%"}, {"frequency_cm-1": 270, "symmetry": "B1g", "relative_intensity": null, "raman_active": true, "kinetic_energy": "O 100%"}, {"frequency_cm-1": 287, "symmetry": "Au", "relative_intensity": null, "raman_active": false, "kinetic_energy": "O 74%, Ti 25%"}, {"frequency_cm-1": 290, "symmetry": "B1u (∥ c)", "relative_intensity": 9, "raman_active": false, "kinetic_energy": "O 54%, Ti 38%"}, {"frequency_cm-1": 290, "symmetry": "Ag", "relative_intensity": null, "raman_active": true, "kinetic_energy": "O 99%"}, {"frequency_cm-1": 299, "symmetry": "B3u (∥ a)", "relative_intensity": 12, "raman_active": false, "kinetic_energy": "O 71%, Ti 25%"}, {"frequency_cm-1": 306, "symmetry": "B2g", "relative_intensity": null, "raman_active": true, "kinetic_energy": "O 96%"}, {"frequency_cm-1": 314, "symmetry": "B3g", "relative_intensity": null, "raman_active": true, "kinetic_energy": "O 98%"}, {"frequency_cm-1": 321, "symmetry": "B2u (∥ b)", "relative_intensity": 46, "raman_active": false, "kinetic_energy": "Ti 53%, O 46%"}, {"frequency_cm-1": 324, "symmetry": "B1u (∥ c)", "relative_intensity": 33, "raman_active": false, "kinetic_energy": "O 57%, Ti 42%"}, {"frequency_cm-1": 333, "symmetry": "B1u (∥ c)", "relative_intensity": 8, "raman_active": false, "kinetic_energy": "O 71%, Ti 27%"}, {"frequency_cm-1": 340, "symmetry": "B3u (∥ a)", "relative_intensity": 0, "raman_active": false, "kinetic_energy": "Ti 49%, O 40%"}, {"frequency_cm-1": 341, "symmetry": "B2u (∥ b)", "relative_intensity": 13, "raman_active": false, "kinetic_energy": "Ti 93%"}, {"frequency_cm-1": 343, "symmetry": "Au", "relative_intensity": null, "raman_active": false, "kinetic_energy": "Ti 56%, O 44%"}, {"frequency_cm-1": 350, "symmetry": "B3u (∥ a)", "relative_intensity": 100, "raman_active": false, "kinetic_energy": "O 50%, Ti 50%", "motion": "stretches Ti–O"}, {"frequency_cm-1": 359, "symmetry": "Ag", "relative_intensity": null, "raman_active": true, "kinetic_energy": "O 98%"}, {"frequency_cm-1": 360, "symmetry": "B2u (∥ b)", "relative_intensity": 65, "raman_active": false, "kinetic_energy": "O 75%, Ti 23%", "motion": "stretches Ti–O"}, {"frequency_cm-1": 362, "symmetry": "Au", "relative_intensity": null, "raman_active": false, "kinetic_energy": "Ti 57%, O 41%"}, {"frequency_cm-1": 383, "symmetry": "B1u (∥ c)", "relative_intensity": 24, "raman_active": false, "kinetic_energy": "Ti 51%, O 46%", "motion": "stretches Ti–O"}, {"frequency_cm-1": 403, "symmetry": "B1u (∥ c)", "relative_intensity": 60, "raman_active": false, "kinetic_energy": "Ti 65%, O 32%", "motion": "stretches Ti–O"}, {"frequency_cm-1": 421, "symmetry": "B3g", "relative_intensity": null, "raman_active": true, "kinetic_energy": "O 100%"}, {"frequency_cm-1": 427, "symmetry": "Ag", "relative_intensity": null, "raman_active": true, "kinetic_energy": "O 100%", "motion": "stretches Ti–O"}, {"frequency_cm-1": 429, "symmetry": "B3u (∥ a)", "relative_intensity": 15, "raman_active": false, "kinetic_energy": "O 67%, Ti 32%"}, {"frequency_cm-1": 450, "symmetry": "B2g", "relative_intensity": null, "raman_active": true, "kinetic_energy": "O 99%"}, {"frequency_cm-1": 469, "symmetry": "B1u (∥ c)", "relative_intensity": 7, "raman_active": false, "kinetic_energy": "O 93%"}, {"frequency_cm-1": 470, "symmetry": "B1g", "relative_intensity": null, "raman_active": true, "kinetic_energy": "O 97%", "motion": "stretches Ti–O"}, {"frequency_cm-1": 479, "symmetry": "B2u (∥ b)", "relative_intensity": 2, "raman_active": false, "kinetic_energy": "O 92%", "motion": "stretches Ti–O"}, {"frequency_cm-1": 481, "symmetry": "Au", "relative_intensity": null, "raman_active": false, "kinetic_energy": "O 90%", "motion": "stretches Ti–O"}, {"frequency_cm-1": 488, "symmetry": "B2g", "relative_intensity": null, "raman_active": true, "kinetic_energy": "O 100%"}, {"frequency_cm-1": 492, "symmetry": "Ag", "relative_intensity": null, "raman_active": true, "kinetic_energy": "O 100%", "motion": "stretches Ti–O"}, {"frequency_cm-1": 495, "symmetry": "B3u (∥ a)", "relative_intensity": 36, "raman_active": false, "kinetic_energy": "O 93%", "motion": "stretches Ti–O"}, {"frequency_cm-1": 509, "symmetry": "Au", "relative_intensity": null, "raman_active": false, "kinetic_energy": "O 91%", "motion": "stretches Ti–O"}, {"frequency_cm-1": 517, "symmetry": "B1u (∥ c)", "relative_intensity": 29, "raman_active": false, "kinetic_energy": "O 92%", "motion": "stretches Ti–O"}, {"frequency_cm-1": 522, "symmetry": "B2u (∥ b)", "relative_intensity": 45, "raman_active": false, "kinetic_energy": "O 95%", "motion": "stretches Ti–O"}, {"frequency_cm-1": 535, "symmetry": "B3u (∥ a)", "relative_intensity": 0, "raman_active": false, "kinetic_energy": "O 73%, Ti 27%"}, {"frequency_cm-1": 609, "symmetry": "B2g", "relative_intensity": null, "raman_active": true, "kinetic_energy": "O 100%", "motion": "stretches Ti–O"}, {"frequency_cm-1": 634, "symmetry": "B1g", "relative_intensity": null, "raman_active": true, "kinetic_energy": "O 98%", "motion": "stretches Ti–O"}, {"frequency_cm-1": 649, "symmetry": "B3g", "relative_intensity": null, "raman_active": true, "kinetic_energy": "O 100%", "motion": "stretches Ti–O"}]}, "structure": {"cell": {"a": 5.772, "b": 7.78, "c": 5.498}, "sites": [["Nd", "4c", 0.0661, 0.25, 0.4818], ["Ti", "4a", 0, 0, 0], ["O", "4c", 0.4742, 0.25, 0.6012], ["O", "8d", 0.1971, 0.5486, 0.7007]], "relaxed_in": "r²SCAN+U (U = 1.4 eV on Ti)", "starting_structure": "a calculated one from the Materials Project"}, "ground_state": {"method": "r²SCAN+U", "program": "our DFT code", "energy_above_hull_meV_per_atom": 0, "magnetic_order_without_4f_moments": "ferromagnetic"}, "notes_on_the_results": {"notes": ["The Born charges, as means over directions and each element's atoms, are 4.13 for Nd, 3.72 for Ti and −2.62 for O. A line's dipole needn't follow from the mean Born charges, since their principal values run from −3.56 to −1.74 for O.", "The remaining notes are on the crystal's structure and ground state.", "The lowest calculated mixture of competing phases rests on the fitted energy of Ti, with which that metal's compounds are usually off by 0.1 eV for each of its atoms, and seldom by over 0.3. Alloys and other metal-rich compounds of Ti are left out in r²SCAN+U, and one of them might lower the mixture."]}, "run_times": {"this_property": ["Our DFT code, r²SCAN+U finite-difference Γ-point phonons with their ground state (20 atoms, 96 k-points, spin-polarised): 12 min on 16 vCPUs (AMD EPYC).", "Our DFT code, r²SCAN+U single point with Berry-phase polarisation, 18 runs (20 atoms, 245 k-points, spin-polarised): 19 s to 1.9 min each on 16 vCPUs (AMD EPYC), summing to 20 min.", "Our DFT code, HSE06 single point (20 atoms, 36 k-points, spin-polarised): 3.4 min on 16 vCPUs (AMD EPYC).", "Our DFT code, HSE06 DFPT permittivity and Born charges with their ground state (20 atoms, 36 k-points, spin-polarised): 37 min on 32 vCPUs (AMD EPYC).", "Together these used 29 vCPU-hours."]}}